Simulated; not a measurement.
{"formula": "Cr3Ga", "space_group": "Pm-3n", "property": "relaxed structure and ground state", "method": {"name": "revPBE+D3", "program": "dft", "in_general": "The crystal is relaxed with density functional theory in a plane-wave PAW code, using revPBE+D3, with spin. That is revPBE, a GGA functional, with the D3(BJ) correction for dispersion forces. DFT starts from a learned potential's guess (PET-MAD or PET-OMat) where that lies near the starting structure, and from the starting structure too where the guess goes far. A few collinear magnetic orders are tried wherever a moment survives, and the relaxation keeps the starting symmetry unless such an order lowers it. All this is at 0 K, for perfectly ordered crystals, without zero-point energy, spin–orbit coupling or a Hubbard U."}, "values": {"volume_Å3_per_atom": 11.61, "density_g_per_cm3": 8.07, "formation_energy_eV_per_atom": -0.09, "band_gap_eV": 0.0, "magnetic_order": "none"}, "structure": {"cell": {"a": 4.529}, "sites": [["Cr", "6c", 0.25, 0, 0.5], ["Ga", "2a", 0, 0, 0]], "relaxed_in": "revPBE+D3", "starting_structure": "a measured one from the Crystallography Open Database", "before_relaxation": {"space_group": "Pm-3n", "cell": {"a": 4.652}, "sites": [["Cr", "6c", 0.25, 0, 0.5], ["Ga", "2a", 0, 0, 0]]}}, "measured": ["Measured at an unlisted temperature: a = 4.652 Å (Girgis, Journal of the Less-Common Metals 65, 1, 1979; COD 1524415). The relaxed volume is 7.7% smaller."], "notes_on_the_results": {"notes": ["Relaxed Cr₃Ga: space group Pm-3n, 8 atoms in the primitive cell, 11.61 Å³ per atom, 8.07 g/cm³", "Neighbours: Cr has 10 Cr (2 at 2.26 and 8 at 2.77 Å) and 4 Ga at 2.53 Å. Ga has 12 Cr at 2.53 Å [icosahedron]. The shortest Ga–Ga distance is 3.92 Å.", "Formation energy: −0.090 eV per atom, from antiferromagnetic bcc Cr (space group Im-3m) and α-Ga (space group Cmce).", "Magnetism: no moments. No lower state came from starting with parallel or opposed spins.", "Band gap (revPBE+D3): none, so it is a metal. The density of states at the Fermi level, averaged over about 0.1 eV, is 0.67 per eV per atom."]}, "run_times": {"this_calculation": ["revPBE+D3 single point, 18 runs: from 5 s (8 atoms, 500 k-points, spin-polarised, light settings) to 48 s (16 atoms, 250 k-points, spin-polarised, light settings) on 4 vCPUs, summing to 6.0 min.", "revPBE+D3 single point (16 atoms, 6×6×6 k-mesh, spin-polarised, light settings): 9 s on 16 vCPUs (Intel Xeon).", "revPBE+D3 relaxation (8 atoms, 500 k-points, 6 steps): 17 s on 4 vCPUs (Intel Xeon).", "revPBE+D3 relaxation, 2 runs (16 atoms, 180 k-points, spin-polarised, 8 steps): 19 to 30 s each on 16 vCPUs (AMD EPYC).", "revPBE+D3 single point with band energies (8 atoms, 500 k-points, bands at 91 k-points): 10 s on 4 vCPUs (Intel Xeon).", "s-dftd3, D3 dispersion energies at several volumes (8 atoms): 1 s on 4 vCPUs (Intel Xeon).", "Together these used 41 vCPU-minutes."]}}